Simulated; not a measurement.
{"formula": "Mn2TiV3(PO4)6", "space_group": "R3", "property": "surface energy and work function", "of": {"face": "(0 0 0 1)", "terminations": ["V (out of VO3), with Mn at 0.48 Å, 3 O (out of VO3) at 0.96 Å and P3O3 at 2.19 Å beneath it as cut", "V (out of VO3), with 3 O (out of VO3) at 0.98 Å and P3O3 at 2.20 Å beneath it as cut"]}, "method": {"name": "r²SCAN on a slab", "program": "dft"}, "notes": ["The cut isn't flat, but goes round some atoms.", "The cut breaks 9.5 V–O (1.99 to 2.04 Å) and 4.7 Mn–O (2.19 to 2.22 Å) bonds per nm², for the two new faces together.", "The slab's two sides differ, so its energy and stress are their means, and any pair of numbers is in the order of the terminations.", "The slab is bare and stoichiometric. A learned potential (PET-OMat) chose its cut and starting positions, from which r²SCAN relaxed it, with its middle held.", "The remaining notes are on the crystal's structure and ground state.", "Without a U, r²SCAN can turn an insulating oxide or halide with moments into a metal.", "r²SCAN can give a metal moments that are too large, or that the real one lacks, and can choose the wrong order."], "caution": "Some of these results are doubtful; see the notes after them.", "structure": {"cell": {"a": 8.553, "c": 20.789}, "sites": [["Mn", "3a", 0, 0, -0.0008], ["Mn", "3a", 0, 0, 0.4982], ["Ti", "3a", 0, 0, 0.6443], ["V", "3a", 0, 0, 0.1418], ["V", "3a", 0, 0, 0.3562], ["V", "3a", 0, 0, 0.8584], ["P", "9b", 0.0013, 0.7104, 0.2493], ["P", "9b", 0.0414, 0.3748, 0.4175], ["O", "9b", -0.0034, 0.1862, 0.6903], ["O", "9b", 0.0029, 0.8087, 0.1882], ["O", "9b", 0.022, 0.8342, 0.9219], ["O", "9b", 0.0179, 0.1842, 0.4208], ["O", "9b", 0.1394, 0.661, 0.9767], ["O", "9b", 0.14, 0.4726, 0.4778], ["O", "9b", 0.17, 0.4793, 0.7437], ["O", "9b", 0.1691, 0.686, 0.245]], "relaxed_in": "r²SCAN", "starting_structure": "a calculated one from the Materials Project", "slab": {"atoms": 144, "thickness_A": 13.9, "surface_cell": {"a": 8.56, "b": 14.8, "gamma": 89.9}}}, "values": {"mean_surface_energy_J_per_m2": null, "work_function_eV": null}, "ground_state": {"method": "r²SCAN", "program": "dft", "energy_above_hull_meV_per_atom": 3, "magnetic_order": "ferrimagnetic", "kind_of_order_is_decided_in_this_method": false}, "notes_on_the_results": {"notes": ["The slab, or the cell that it's set against, may not have kept the crystal's state of spins and orbitals. More than 3.5 Å below the face, neighbouring atoms move 0.7 Å against each other as the slab relaxes, so it may no longer be a piece of this crystal. So its figures are unreliable, and none is given as a value.", "In r²SCAN+U (U = 1.7 eV on Mn, 1.4 eV on Ti and 1 eV on V) the crystal has a gap of 0.46 eV. Here it's relaxed and cut without the U, which our slabs keep only for closed shells, or for magnets with a clear gap. The slab's d or f electrons may still have settled in other orbitals than the crystal's, which isn't checked directly.", "The remaining notes are on the crystal's structure and ground state.", "The magnetic order is undecided, since the lowest states are too close to rank with confidence.", "A distortion to a lower symmetry strains the crystal by up to 0.3% and shifts atoms by up to 0.03 Å, which is averaged out in the structure that is given.", "The ground state's Fermi level lies about 0.8 eV above a gap of about 0.3 eV, with 5 electrons between them for every 36 atoms, and about 0.1 eV below a gap of about 0.3 eV, with 1 hole between them for every 36 atoms."], "on_the_method": {"known_error": "None applies, since it gives no value."}}, "run_times": {"this_property": ["The learned potential PET-OMat, first guess at the structure, which DFT may not use (72 atoms): 30 s on 4 vCPUs (AMD EPYC).", "The learned potential PET-OMat, screening and relaxations of candidate slabs, 5 runs: from 14 s (at most 96 atoms) to 24 min (at most 197 atoms, 7 faces) on 16 vCPUs (AMD EPYC), summing to 40 min.", "r²SCAN relaxation in a fixed cell, 2 runs (144 atoms, 15 k-points, spin-polarised, cell with vacuum): 14 min (7 steps) and 25 min (9 steps) on 32 vCPUs (Intel Xeon).", "r²SCAN relaxation in a fixed cell, 2 runs (72 atoms, 25 k-points, spin-polarised, cell with vacuum, 10 steps): 11 min each on 16 vCPUs (Intel Xeon).", "r²SCAN single point, 5 runs (spin-polarised): from 14 min (72 atoms, 245 k-points) to 25 min (144 atoms, 28 k-points, cell with vacuum) on 32 vCPUs (Intel Xeon), summing to 84 min.", "r²SCAN single point, 2 runs (72 atoms, 49 k-points, spin-polarised, cell with vacuum): 17 min each on 16 vCPUs (Intel Xeon).", "Together these used 91 vCPU-hours.", "These runs were for 4 cuts of its faces together."]}}